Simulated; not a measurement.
{"formula": "TaPd12Sn3", "space_group": "P4/mmm", "property": "Mössbauer parameters", "of": {"nucleus": "119Sn"}, "method": {"name": "r²SCAN", "program": "dft", "known_error": "In our tests its isomer shifts missed 27 measured ones by 0.12 mm/s on average, and its splittings were typically a quarter off, and too large for tin(II)."}, "notes": ["The parameters are for atoms at rest. Velocities are for the γ ray of 23.87 keV. The splitting has the sign of eQVzz, for the excited level's tabulated quadrupole moment Q of −132 mb (Stone, IAEA, INDC(NDS)-0833, 2021). A site's number counts its element's sites in the structure's order.", "The isomer shift is against CaSnO₃ or SnO₂, from the density at the nucleus by a straight line that is fitted to the measured shifts of 27 sites. How well it ranks similar crystals hasn't been tested.", "Spin–orbit coupling is left out, which can move the gradients at and beside Ta and Sn. In our tests it moved some heavy elements' by next to nothing, and Bi's in Bi₂Se₃ by over half."], "values": {"sites": {"Sn1": {"isomer_shift_mm_per_s": 1.68, "quadrupole_splitting_mm_per_s": 0.03, "Vzz_1e21_V_per_m2": -0.34, "asymmetry": 0, "Vzz_axis": "along c"}, "Sn2": {"isomer_shift_mm_per_s": 1.67, "quadrupole_splitting_mm_per_s": -0.12, "Vzz_1e21_V_per_m2": 1.44, "asymmetry": 0, "Vzz_axis": "along c"}}, "mean_isomer_shift_mm_per_s": 1.67}, "structure": {"cell": {"a": 3.979, "c": 15.98}, "sites": [["Ta", "1a", 0, 0, 0], ["Pd", "1c", 0.5, 0.5, 0], ["Pd", "1d", 0.5, 0.5, 0.5], ["Pd", "2h", 0.5, 0.5, 0.2452], ["Pd", "4i", 0, 0.5, 0.1179], ["Pd", "4i", 0, 0.5, 0.3738], ["Sn", "1b", 0, 0, 0.5], ["Sn", "2g", 0, 0, 0.252]], "relaxed_in": "r²SCAN", "starting_structure": "a calculated one from the Alexandria database"}, "ground_state": {"method": "r²SCAN", "program": "dft", "energy_above_hull_meV_per_atom": 0, "magnetic_order": "none"}, "notes_on_the_results": {"notes": ["By Löwdin's projections, Sn1's valence shell holds 1.42 s and 2.51 p electrons, of which the p orbital along the axis of Vzz holds 0.84 electrons, and the two across it 0.83 each on average; Sn2's valence shell holds 1.42 s and 2.57 p electrons, of which the p orbital along the axis of Vzz holds 0.86 electrons, and the two across it 0.85 each on average. These counts move charge from anions to cations, so they compare only between sites with like neighbours, and to about 0.03 electron. In our tests an imbalance of under 0.2 electron followed the gradient poorly. In a few test crystals an s electron was worth about +3.6 mm/s of shift, and a p electron −0.4."]}, "run_times": {"this_property": ["r²SCAN single point with electric field gradients (16 atoms, 768 k-points): 37 s on 16 vCPUs (Intel Xeon).", "r²SCAN single point with electric field gradients (16 atoms, 324 k-points): 49 s on 4 vCPUs (Intel Xeon).", "r²SCAN single point (16 atoms, 864 k-points): 19 s on 16 vCPUs (AMD EPYC).", "Together these used 18 vCPU-minutes."]}}